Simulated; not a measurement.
{"property": "core-level binding energies and their shifts (XPS)", "surface": "bare NiAl(110)", "species": "MeSH (methanethiol), adsorbed whole. Its S is bonded to 1 Ni of the surface.", "structure_from": "r²SCAN+rVV10 in our DFT code relaxed it, after a search with a learned potential. It's the lowest structure found in which the adsorbate stays whole, and its reactions, which may lead lower, weren't searched for. In that functional it lies at -0.77 eV from the clean slab and the free adsorbate.", "series": ["Core levels after adsorption of H2S and the thiols, RSH, on bare NiAl(110), changing the group R", "Core levels after adsorption of MeSH on bare silicides and aluminides, changing the compound"], "slab": "The slab was cut from the bulk crystal, with 4 atomic layers. The lowest 2 are held at the bulk's places. Here its cell has 32 Ni, 32 Al, C, S and 4 H in all, on 0.92 nm², which makes 1.08 of the added species per nm².", "definition": "A binding energy is the energy that takes one electron out of that atom's core shell, with the other electrons relaxed and the nuclei held, as in the main line of an X-ray photoelectron spectrum (XPS). It counts from the Fermi level. For a shift from a gas, the clean face's work function is added. A shift is this line less the other, so that a positive one is a higher binding energy. Its initial-state part is the change in the depth of the shell's Kohn–Sham level without a hole, and its final-state part is the rest, which is negative where the hole is better screened. Satellites, multiplets and vibrations are left out.", "method": "Plane-wave PAW DFT in VASP 6.6.1, in r²SCAN, RPBE and PBEsol, all on that one structure, with a cutoff of 450 eV, real-space projectors, Gaussian smearing of 0.15 eV, a Γ-centred 3×3 mesh, and the Coulomb kernel cut off across the vacuum. The PAW files are Ni, Al_GW, C, S_GW and H. Each energy is the difference of two self-consistent total energies, with and without the hole (ΔSCF). The hole is spherical and has no spin, and the rest of the core is frozen. The runs have no spin. The electron goes to the Fermi level. Our own classical correction, for a charge and its mirror image with the calculated dipole, takes out the repulsion of the hole's periodic images. Charges are Bader's, from critic2, and count the hole's own. They're only a rough guide to a shift, since a hole makes its atom's basin swell, and the border between two atoms of one element moves easily. So a species' gain of Bader electrons overstates what the hole draws from the slab, most of all where its atom is bonded to the surface. A bond here is a distance within about 0.4 Å of the sum of two covalent radii.", "scale": "The calculation gives only differences, so each functional is made to match one measured line of each element, which no shift depends on: S 2p3/2 at 170.2 eV in H2S gas (as given by Jolly, 1980); C 1s at 290.84 eV in CH4 gas (as given by Wang and Chong, 2025); Ni 2p3/2 at 852.8 eV from the Fermi level in NiAl (as given by Hsu et al., 1988); Al 2p3/2 at 72.7 eV from the Fermi level in aluminium (as given by Preobrajenski et al., 2021).", "known_errors": "Our lab check was on faces of metals, clean and with atoms or small molecules. r²SCAN missed 19 measured shifts of the substrate's own top atoms by 0.07 eV on average, or 20% of their mean size (RPBE by 0.06 eV and PBEsol by 0.06 eV), and by 0.1 at most, and had the right sign in 15 of the 15 of 0.2 eV or more. It missed 34 binding energies by 0.20 eV on average, or 0.05% (RPBE by 0.26 eV and PBEsol by 0.27 eV), and by 0.7 at most. In a change of those from one species or surface to another it missed by 0.29 eV, or 23% of the changes' mean size. That met our own marks. It had no case like this one, with such a species on this sort of substrate, so these values' errors may be larger. The scale of Al is set in a metallic crystal, and carries over to other materials less well. On such scales r²SCAN's binding energies of gases were off from measurements by -0.1 to +0.1 eV for Sn, -1.2 to -0.3 eV for Ti, -1.1 to -0.3 eV for Cr, +0.3 to +0.4 eV for Fe and +0.2 to +0.9 eV for Co (at most 0.3%), and no other element was tested. A distance between such a line and another element's has that error too, and shifts between like compounds should be surer. On the molecules by which we chose the PAW files, r²SCAN's shifts differed on average from those of all-electron PySCF, whose whole core relaxes, by 0.29 eV for S (6%; 6 molecules; 0.05 eV in the final-state part alone), 0.05 eV for C (1%; 10 molecules; 0.03 eV in the final-state part alone), 0.08 eV for Ni (8%; 3 molecules; 0.23 eV in the final-state part alone) and 0.15 eV for Al (6%; 6 molecules; 0.09 eV in the final-state part alone). In tests on Al, Cu or Ru, a line moved by 0.02 eV on average and 0.07 at most with the holes twice as far apart, at the same coverage (6 holes, in PBEsol); by 0.01 eV on average and 0.02 at most with a finer k-mesh (6 holes, in PBEsol); by 0.04 eV on average and 0.14 at most with a cutoff of 600 eV and exact projectors (6 holes, in r²SCAN). At the top of a tall species the holes' distance moved one by 0.11 eV. No thicker slab of a metal was tested. No shift of a surface species from a free molecule was checked against measurements, and such a one also has the error of the face's vacuum level. The lines are for this coverage, and include the field of the species in the other cells. In three PBEsol tests outside metals, a quarter of the coverage moved a line by 0.14 to 0.37 eV, or 14 to 27% of the species' change to the vacuum level. A line also depends on its structure: bonds 0.02 Å shorter moved one molecule's Hf 4f by 0.22 eV.", "substrate": {"about": "Its own lines are of a hole in a supercell of 128 atoms of the bulk crystal, at the slab's calculated lattice. The scales' crystals have lattices of their own, so even a pure metal's line can differ a little from the one that sets its scale.", "binding_energy_eV": {"Ni 2p3/2": {"r²SCAN": 852.87, "RPBE": 852.87, "PBEsol": 852.87}, "Al 2p3/2": {"r²SCAN": 72.42, "RPBE": 72.48, "PBEsol": 72.46}}, "clean_face's_work_function_eV": {"r²SCAN": 4.83, "RPBE": 4.62, "PBEsol": 4.81}, "work_function_with_the_species_in_r²SCAN_eV": 3.91}, "lines": [{"line": "S 2p3/2", "atom": "S1", "which_is": "S in MeSH, bonded to H and C, and to Ni of the surface", "atoms_like_it_with_itself": 1, "bond_lengths_ang": {"H": [1.35], "C": [1.82], "surface Ni": [2.24]}, "height_over_the_clean_face's_outermost_heavy_atom_ang": 2.3, "binding_energy_eV": {"r²SCAN": 163.79, "RPBE": 163.76, "PBEsol": 163.76}, "shifts": [{"from": "free MeSH's S bonded to H and C", "eV": {"r²SCAN": -0.84, "RPBE": -1.07, "PBEsol": -0.94}, "initial-state_part_in_r²SCAN_eV": 2.34, "final-state_part_in_r²SCAN_eV": -3.18}], "in_r²SCAN": {"bader_charge_without_and_with_the_hole_e": [0.01, -0.14], "species'_gain_of_bader_electrons_with_the_hole": 0.63, "correction_for_the_hole's_images_already_included_eV": -0.02}}, {"line": "C 1s", "atom": "C2", "which_is": "C in MeSH, bonded to 3 H and S", "atoms_like_it_with_itself": 1, "bond_lengths_ang": {"H": [1.09, 1.09, 1.09], "S": [1.82]}, "height_over_the_clean_face's_outermost_heavy_atom_ang": 3.2, "binding_energy_eV": {"r²SCAN": 285.27, "RPBE": 285.23, "PBEsol": 285.22}, "shifts": [{"from": "free MeSH's C bonded to 3 H and S", "eV": {"r²SCAN": -1.51, "RPBE": -1.69, "PBEsol": -1.58}, "initial-state_part_in_r²SCAN_eV": 1.19, "final-state_part_in_r²SCAN_eV": -2.7}], "in_r²SCAN": {"bader_charge_without_and_with_the_hole_e": [-0.18, -1.15], "species'_gain_of_bader_electrons_with_the_hole": 0.59, "correction_for_the_hole's_images_already_included_eV": -0.07}}, {"line": "Ni 2p3/2", "atom": "Ni3", "which_is": "surface Ni bonded to 6 Al and 4 Ni, and to S of the species", "atoms_like_it_with_itself": 1, "bond_lengths_ang": {"Al": [2.5, 2.5, 2.53, 2.53, 2.54, 2.54], "Ni": [2.9, 2.91, 2.93, 2.95], "species S": [2.24]}, "height_over_the_clean_face's_outermost_heavy_atom_ang": 0.1, "binding_energy_eV": {"r²SCAN": 852.81, "RPBE": 852.79, "PBEsol": 852.79}, "shifts": [{"from": "the substrate's own line", "eV": {"r²SCAN": -0.06, "RPBE": -0.08, "PBEsol": -0.08}, "initial-state_part_in_r²SCAN_eV": 0.07, "final-state_part_in_r²SCAN_eV": -0.13}], "in_r²SCAN": {"bader_charge_without_and_with_the_hole_e": [-1.22, -0.47], "correction_for_the_hole's_images_already_included_eV": 0.0}}], "agreement_of_the_functionals": {"shifts_whose_sign_they_agree_on": 2, "shifts_whose_sign_they_disagree_on": 0, "other_shifts_within_0.1_eV_of_zero_in_one_or_more": 1, "their_mean_span": "0.15 eV, or 18% of the shifts' mean size"}, "clean_face's_top_atoms'_binding_energies_in_r²SCAN_eV": ["Ni bonded to 6 Al and 4 Ni, 0.2 Å deep: 852.50", "Ni bonded to 8 Al and 6 Ni, 2.1 Å deep: 852.83"], "structure": {"about": "In Å, with z along the outward normal. The atoms with lines are numbered, and the rest of the species and the slab's nearest atoms follow.", "cell_ang": [[11.43, 0.0, 0.0], [-5.715, 8.082, 0.0], [0.0, 0.0, 21.0]], "atoms": ["S1 0.00 0.00 0.00", "C2 1.31 0.88 0.90", "Ni3 0.15 0.13 -2.23", "H 1.17 0.75 1.97", "H 2.25 0.42 0.58", "H 1.32 1.94 0.63", "H -1.02 0.79 0.40", "Al 1.61 2.15 -2.34", "Al -1.31 2.16 -2.34", "Al 1.56 0.10 -4.33", "Al -1.26 0.10 -4.33", "Al -1.32 -1.94 -2.33", "Al 1.62 -1.94 -2.32", "Ni -2.75 0.10 -2.48", "Ni 3.05 0.11 -2.47", "Ni 0.15 2.12 -4.38", "Ni 0.15 -1.91 -4.37"]}, "run_times": ["the ground state of a slab in VASP, in PBEsol and then RPBE and then r²SCAN (70 atoms): 1,243 s on 16 vCPUs (AMD EPYC).", "a core hole of a slab in VASP, in PBEsol and then RPBE and then r²SCAN, 3 runs (70 atoms): 780 to 1,197 s each on 16 vCPUs (AMD EPYC)."]}